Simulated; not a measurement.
{"formula": "BaMoO3", "space_group": "Cm", "property": "surface energy and band edges", "of": {"face": "(2 0 -1)", "terminations": ["Ba, with O at 0.08 Å beneath it as cut", "Ba, with O at 0.16 Å, 2 O at 0.36 Å and Mo at 0.86 Å beneath it as cut"]}, "method": {"name": "r²SCAN+U (U = 2.7 eV on Mo) on a slab", "program": "dft"}, "notes": ["The cut breaks 27.5 Ba–O (2.88 to 3.18 Å) and 2.3 Mo–O (2.09 Å) bonds per nm², for the two new faces together.", "The slab's two sides differ, so its energy and stress are their means, and any pair of numbers is in the order of the terminations.", "With a U, the d or f electrons at a face may have several states, and no other was sought.", "The slab is bare and stoichiometric. A learned potential (PET-OMat) chose its cut.", "The remaining notes are on the crystal's structure and ground state.", "The gap in r²SCAN+U may be too narrow, but a U on Mo or W can also open a gap in a crystal that is really a metal.", "r²SCAN+U can choose the wrong magnetic order, or give one to a crystal that really has none.", "With a U, an order of the d orbitals can distort a crystal far more than it really does."], "caution": "Some of these results are doubtful; see the notes after them.", "structure": {"cell": {"a": 10.257, "b": 5.889, "c": 8.019, "beta": 115.58}, "sites": [["Ba", "2a", 0, 0, 0], ["Ba", "2a", 0.2111, 0, 0.6348], ["Ba", "2a", 0.429, 0, 0.2773], ["Mo", "2a", 0.592, 0, 0.7829], ["Mo", "2a", 0.7151, 0, 0.1356], ["Mo", "2a", 0.8324, 0, 0.4936], ["O", "2a", 0.4947, 0, 0.9573], ["O", "2a", 0.7038, 0, 0.6361], ["O", "2a", 0.9329, 0, 0.3142], ["O", "4b", 0.1905, 0.2698, 0.3091], ["O", "4b", 0.234, 0.2636, 0.9662], ["O", "4b", 0.4606, 0.2539, 0.6392]], "relaxed_in": "r²SCAN+U (U = 2.7 eV on Mo)", "starting_structure": "a calculated one from the Open Quantum Materials Database", "slab": {"atoms": 90, "thickness_A": 30.0, "surface_cell": {"a": 5.89, "b": 7.99, "gamma": 111.6}}}, "values": {"mean_surface_energy_J_per_m2": null, "ionisation_energy_eV": null, "electron_affinity_eV": null}, "ground_state": {"method": "r²SCAN+U", "program": "dft", "energy_above_hull_meV_per_atom": 107, "magnetic_order": "antiferromagnetic"}, "notes_on_the_results": {"notes": ["Those differ slightly, which adds to the error of any difference between the runs, and can by itself fail a check.", "As cut, the slab has an electric field inside, from a polar cut or from charge that passes between its sides, and it wasn't relaxed. Another termination of this face needn't have one. Such a field tilts a slab's levels, and makes its energy depend on its thickness. So its figures are unreliable, and none is given as a value.", "The remaining notes are on the crystal's structure and ground state.", "The crystal's relaxation began in space group R-3m with 15 atoms in the primitive cell, and didn't keep that symmetry.", "The crystal lies 107 meV per atom above another structure of this formula, one built by analogy with a form of SrMoO₃, in space group P4/mmm.", "Another structure of this formula, one from the Materials Project in space group P4/mmm, lies 87 meV per atom below the crystal.", "A U works against bonds between atoms of Mo or W, and favours moments in their place: in our tests with r²SCAN, it removed the pairs of MoO₂'s measured structure, and took the real La₂Mo₂O₇ from 9 to 67 meV per atom above the hull. This crystal has such bonds, so its energy above the hull is probably too high. Here such atoms have moments and lie near enough to bond, so those moments, the structure and any gap may be false."], "on_the_method": {"known_error": "None applies, since it gives no value."}}, "run_times": {"this_property": ["The learned potential PET-OMat, first guess at the structure, which DFT may not use (30 atoms): 12 s on 4 vCPUs (Intel Xeon).", "The learned potential PET-OMat, screening and relaxations of candidate slabs, 5 runs: from 2.0 min (at most 96 atoms, 1 face) to 7.3 min (at most 96 atoms, 8 faces) on 16 vCPUs (AMD EPYC), summing to 22 min.", "r²SCAN+U single point, 2 runs (90 atoms, spin-polarised, cell with vacuum): 52 min (25 k-points) and 2.2 h (100 k-points) on 32 vCPUs.", "r²SCAN+U single point, 22 runs (spin-polarised): from 28 s (30 atoms, 75 k-points) to 36 min (150 atoms, 10 k-points, cell with vacuum) on 16 vCPUs, summing to 2.9 h.", "r²SCAN+U single point, 3 runs (spin-polarised, cell with vacuum): from 8.3 min (90 atoms, 70 k-points) to 47 min (150 atoms, 30 k-points) on 32 vCPUs, summing to 76 min.", "r²SCAN+U relaxation in a fixed cell, 9 runs (spin-polarised): from 4.5 min (30 atoms, 75 k-points, 10 steps) to 40 min (90 atoms, 8 k-points, cell with vacuum, 9 steps) on 16 vCPUs, summing to 1.7 h.", "r²SCAN+U relaxation in a fixed cell, 3 runs (spin-polarised): from 16 min (90 atoms, 35 k-points, cell with vacuum, 11 steps) to 58 min (150 atoms, 8 k-points, cell with vacuum, 26 steps) on 32 vCPUs, summing to 97 min.", "r²SCAN+U single point with band energies (90 atoms, 70 k-points, bands at 29 k-points, spin-polarised, cell with vacuum): 14 min on 32 vCPUs (Intel Xeon).", "r²SCAN+U single point with band energies, 4 runs (spin-polarised): from 10 s (30 atoms, 24 k-points, bands at 1 k-point) to 32 min (150 atoms, 10 k-points, bands at 14 k-points, cell with vacuum) on 16 vCPUs, summing to 39 min.", "HSE06 single point with band energies (30 atoms, 24 k-points, bands at 3 k-points, spin-polarised): 2.0 min on 16 vCPUs (AMD EPYC).", "HSE06 single point with band energies (30 atoms, 24 k-points, bands at 3 k-points, spin-polarised): 45 s on 32 vCPUs (AMD EPYC).", "PBEsol+U single point, 2 runs (30 atoms, 9 k-points, spin-polarised): 17 to 22 s each on 4 vCPUs (AMD EPYC).", "PBEsol+U search for the lowest filling of the orbitals (30 atoms, 9 k-points, spin-polarised, light settings): 2.4 min on 4 vCPUs (AMD EPYC).", "HSE06 single point, unfinished, 2 runs (60 atoms, spin-polarised, cell with vacuum): 20 h (12 k-points) and 20 h (6 k-points) on 16 vCPUs (Intel Xeon).", "Together these used 927 vCPU-hours.", "These runs were for 8 cuts of its faces together."]}}